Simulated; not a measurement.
{"formula": "CoRuF5", "space_group": "C2/c", "property": "electric field gradients and quadrupole couplings", "method": {"name": "r²SCAN+U (U = 2.3 eV on Co)", "program": "dft", "known_error": "In our tests on 74 crystals, none a known magnet or with a U, 83 quadrupole couplings lay typically 10% from the measured ones, but small ones can be far off, and in four salts with nearly degenerate d orbitals Fe's Mössbauer splittings were mostly 1.6 to 3 times too large."}, "notes": ["The gradients are for atoms at rest. Vzz is the tensor's principal value of largest size. A coupling is the size of eQVzz/h, for the isotope's tabulated quadrupole moment Q (Stone, IAEA, INDC(NDS)-0833, 2021). A site's number counts its element's sites in the structure's order.", "The gradients are those of the magnetic state, whose order, uneven filling of the orbitals or slight distortion can give a site a gradient or an asymmetry that the structure's symmetry forbids. Where it makes a site's atoms differ, the largest is given. An NQR line leaves out the hyperfine field of that order, which would split it.", "The remaining notes are on the crystal's structure and ground state.", "r²SCAN+U can choose the wrong magnetic order, or give one to a crystal that really has none."], "caution": "The crystal's structure or ground state is in some doubt; see the notes after the results.", "values": {"sites": {"Co": {"Vzz_1e21_V_per_m2": 6.98, "asymmetry": 0.58, "Vzz_axis": "at 77° to its shortest bond (to F)", "isotope": "59Co", "quadrupole_coupling_size_MHz": 70.9, "highest_NQR_line_MHz": 14.6}, "Ru": {"Vzz_1e21_V_per_m2": -19.2, "asymmetry": 0.35, "isotope": "101Ru", "quadrupole_coupling_size_MHz": 213, "highest_NQR_line_MHz": 62.5}, "F1": {"Vzz_1e21_V_per_m2": -14.0, "asymmetry": 0.66}, "F2": {"Vzz_1e21_V_per_m2": 12.4, "asymmetry": 0.29}, "F3": {"Vzz_1e21_V_per_m2": 16.2, "asymmetry": 0.23}}}, "structure": {"cell": {"a": 8.572, "b": 6.304, "c": 7.428, "beta": 114.78}, "sites": [["Co", "4e", 0, 0.4719, 0.25], ["Ru", "4a", 0, 0, 0], ["F", "4e", 0, 0.1315, 0.25], ["F", "8f", 0.0295, 0.3055, 0.961], ["F", "8f", 0.2513, 0.4557, 0.3577]], "relaxed_in": "r²SCAN+U (U = 2.3 eV on Co)", "starting_structure": "a calculated one from the Alexandria database"}, "ground_state": {"method": "r²SCAN+U", "program": "dft", "energy_above_hull_meV_per_atom": 75, "magnetic_order": "antiferromagnetic", "kind_of_order_is_decided_in_this_method": false}, "notes_on_the_results": {"notes": ["By Löwdin's projections, Co's d orbitals hold 7.15 electrons, and dxy + dx²−y² − (dxz + dyz)/2 − dz² is +0.14, with z along the axis of Vzz. These counts move charge from anions to cations, so they compare only between sites with like neighbours, and to about 0.03 electron. A positive imbalance makes Vzz more positive, but uneven p orbitals, which aren't counted, often outweigh it.", "The remaining notes are on the crystal's structure and ground state.", "The magnetic order is undecided, since the lowest states are too close to rank with confidence.", "The gap depends on the order: in r²SCAN+U and on the same k-points, another state, with a net moment of 4.0 μB per formula unit, has a gap that is 0.14 eV narrower.", "The electrons with a U may settle in several states, and this is the lowest that a search found in this cell.", "The crystal has moments on Ru, which has no U, and in our tests on such compounds the gap in r²SCAN+U was typically a third of HSE06's.", "The ground state leaves out spin–orbit coupling, which is strong on Ru, and can change or remove the moments, and with them the order and any gap."]}, "run_times": {"this_property": ["r²SCAN+U single point with electric field gradients (28 atoms, 128 k-points, spin-polarised): 79 s on 16 vCPUs (AMD EPYC).", "r²SCAN+U single point (28 atoms, 128 k-points, spin-polarised): 86 s on 16 vCPUs (AMD EPYC).", "Together these used 44 vCPU-minutes."]}}